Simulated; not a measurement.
{"material": "amorphous SiO₂/largely crystalline HfO₂ with an oxide layer of 75% Lu and 25% Nb", "family": "dipole layers between amorphous silica and largely crystalline hafnia", "design": {"dopant": "Lu", "codopant": "Nb", "share": 25}, "added_cations_1e14_per_cm2": {"Lu": 5.44, "Nb": 1.81}, "method": "Learned potentials made this structure. NEP89 quenched the two films, and PET-MAD relaxed them, and then, with every mass set to 25 u, melted the middle of the stack at 5000 K, held it at 3200 K for 4.5 ps, cooled it to 1400 K in 9 ps and then to 100 K, and relaxed it. r²SCAN in our DFT code at 500 eV (PAW, Γ point, dipole correction) then relaxed it for up to 12 steps, towards 0.12 eV/Å. Atoms tagged 0 stayed where the potentials put them, and those tagged 2 moved as one body. The undoped stacks' and crystalline oxides' values were calculated beforehand in our DFT code, with the same PAW files. A threshold shift is the vacuum step of a blank, which is the same stack with a layer of HfO₂, less this stack's.", "check_against_measurements": {"summary": "This method missed its check against measured shifts twice. At first, against the stack with no layer, only three of La, Al, Y, Mg and Sc had the right sign, where four were asked. The blank was brought in after that, and Ti, Ta, Sr and three lanthanides were tried, the last with Y standing in for them in the melt. Differences between layers were then 0.32 V off (root mean square), where 0.25 was allowed and predicting no change gives 0.44. Against the blank, ten of the 11 shifts were too negative, and two of the three measured as positive weren't reproduced. The most negative shift was about twice the largest reported for it, and for the four new elements with negative measured shifts, differences were no better than predicting none. So the check supports a large change's direction, and not its size. Most measured doses are unknown, and two values are inferred from abstracts. The other elements, and the gap, thickness and energy, are unchecked.", "properties": {"threshold shift": {"bar": "missed, with differences between layers 0.32 V off, where 0.25 was allowed and predicting no change gives 0.44, and two of three measured positive shifts not reproduced", "least_change_taken_as_resolved": "0.75 V"}}}, "limits": "There is no silicon channel, gate metal or fixed charge, and the layer was put at the interface by hand. The potentials have no explicit long-range electrostatics. PET-MAD's energies favour large dipoles more than r²SCAN's do, so it probably exaggerates differences between layers. The slab's free faces can set its gap. The melt's height is fixed by an assumed volume for each oxide, which the added thickness mostly repeats.", "zero_of_the_shifts": "The blank only adds HfO₂ to HfO₂, which should shift nothing, yet its vacuum step lies 0.26 ± 0.05 V from that of the stack with no layer, for an unknown cause. So the zero of these shifts is unsure by about that much, and those from the blank were mostly more negative than the measured ones. This layer's mean shift is negative from the blank and positive from the stack with no layer, so the calculation doesn't show which way it moves a threshold.", "cells": 126, "threshold_shift_V": {"mean": -0.088, "standard_error": 0.078}, "added_thickness_angstrom": {"mean": 2.708, "standard_error": 0.025}, "slab_gap_r2SCAN_plus_HSE06_opening_eV": {"mean": 4.433, "standard_error": 0.056}, "energy_per_cation_from_crystalline_oxide_eV": {"mean": 0.085, "standard_error": 0.032}, "single_cells_shifts_V": [0.39, -1.24, 0.36, -1.85, -0.99, -0.37, 0.89, -0.57, 0.44, -1.42, -0.03, 0.2, -0.56, -0.74, 0.23, 0.17, 0.12, -0.13, 1.68, -1.64, -1.18, 0.2, -1.09, 0.5, 0.94, -0.03, 0.14, -0.4, 0.04, 1.09, -0.5, -0.75, 1.58, -0.34, -0.46, -0.32, 0.93, -0.34, -1.27, 0.12, -0.94, -0.92, -0.58, 1.01, 0.37, 2.09, 0.11, 1.23, -0.18, -0.75, -1.02, 0.39, 1.33, -0.08, 0.4, 0.29, -0.61, -0.35, -0.08, -1.54, -2.3, -0.49, 1.34, -0.43, -1.4, 1.15, -0.16, 1.11, 0.06, 1.22, 0.85, -0.36, 0.28, -1.71, 1.38, -0.44, -0.81, -0.36, -1.65, 0.35, -0.42, -1.34, -0.66, -0.19, -1.29, -1.07, -0.65, -1.25, 0.09, -0.09, 0.04, -0.31, 2.38, -0.06, -0.14, -0.45, -1.27, -0.21, 0.5, -1.26, 0.34, 0.44, -0.36, -0.45, 0.83, 0.23, 1.4, 1.02, -1.05, -1.5, -0.39, 0.35, -0.43, 0.12, 0.26, 0.24, 0.74, 0.77, -0.28, 0.45, 1.53, 0.57, -0.06, -0.45, -0.09, 0.76], "report": "Means over 126 cells, each ± its standard error. Learned potentials melted, quenched and relaxed them, and r²SCAN relaxed their middles further.\nLeft out: 1 because an atom of the melt reached an outer face; 1 because the gap was under 0.2 eV.\nThreshold shift from the blank: −0.09 ± 0.08 V. Single cells scatter by 0.88 V, with quartiles of −0.58, −0.09 and +0.39 V.\nThat is a dipole of −0.03 ± 0.03 D for each added cation, counted positive where the hafnia's side is positive.\nFrom the stack with no layer, the shift would be +0.19 ± 0.08 V. The check against measurements didn't settle which zero is better.\nFormal ionic charges on the same atoms, with no electronic screening, would give +0.39 ± 0.33 V from the blank.\nIn 4 of the cells, HSE06 at fixed atoms moves the shift by −0.01 ± 0.01 V. That isn't included.\nNo measured shift was compared for Lu.\nNo measured shift was compared for Nb.\nLu: effective coordination number 5.2, with Lu–O bonds of 2.20 Å. Of its oxygens, 46% also bind Si and 51% Hf. Its depths have a standard deviation of 2.1 Å.\nNb: effective coordination number 4.5, with Nb–O bonds of 1.92 Å. Of its oxygens, 20% also bind Si and 54% Hf. Its depths have a standard deviation of 1.7 Å.\nAgainst the stack with no layer, Si–O–Si bridges change by −2.8 ± 0.2 a cell, and oxygens on just one Si by +5.7 ± 0.4. Against the blank, whose HfO₂ itself opens about two bridges, they change by −0.8 ± 0.2 and +1.7 ± 0.4.\nThickness added to the stack with no layer: +2.71 ± 0.02 Å. The melt was held 2.70 Å taller, by an assumed 37.3 Å³ for each added cation with its oxygen, so this thickness mostly repeats an input.\nGap of the whole slab: 4.43 ± 0.06 eV, against 5.09 in the blank. It is r²SCAN's mean of 3.29 eV, plus the 1.14 eV that HSE06 adds in 4 of the cells.\nIn r²SCAN the highest filled state lies 92% on O, with 21% in the two unmelted outer layers. In r²SCAN the lowest empty state lies 52% on Nb, 34% on O, 9% on Hf, with 9% in the two unmelted outer layers. A state's shares are as our DFT code divides it among the atoms, and another division would give other shares.\nEnergy to take in a cation from Lu₂O₃ (space group 206, relaxed in r²SCAN in VASP) and Nb₂O₅ (space group 15, relaxed in r²SCAN in VASP): +0.09 ± 0.03 eV. It includes what the fast quench leaves in the glass.\nr²SCAN's root mean square force on the melted atoms was 0.20 eV/Å before it relaxed them. The largest force left in a cell has a median of 0.10 eV/Å, and is at most 1.97.", "run_times": ["melt and quench of 2 cells with the learned potential PET-MAD, 64 runs (166 atoms): 3,004 to 6,030 s each on 4 vCPUs (AMD EPYC).", "r²SCAN relaxation in our DFT code, 127 runs (166 atoms): 113 to 1,209 s each on 16 vCPUs (AMD EPYC, Intel Xeon).", "HSE06 single point in our DFT code, 4 runs (166 atoms): 428 to 587 s each on 16 vCPUs (AMD EPYC)."]}